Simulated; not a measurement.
{"formula": "PtF4", "space_group": "Cmce", "property": "band gap", "method": {"name": "HSE06, without phonons or spin–orbit coupling, but for the values that name the coupling", "program": "dft", "known_error": "We have no test on such crystals, and in our tests on nine compounds of Pd, Pt or Ir without moments, none an oxide, fluoride or chloride, HSE06 missed the measured gap by 0.3 eV on average, either way."}, "notes": ["The change that spin–orbit coupling makes to the gap is from HSE06 made self-consistent with it."], "values": {"band_gap_eV": 1.94, "gap_type": "direct", "valence_top_at": "Γ", "conduction_bottom_at": "Γ", "least_direct_gap_eV": 1.94, "band_gap_with_spin_orbit_eV": 2.05, "gap_type_with_spin_orbit": "indirect", "least_direct_gap_with_spin_orbit_eV": 2.1}, "structure": {"cell": {"a": 5.373, "b": 9.308, "c": 4.672}, "sites": [["Pt", "4a", 0, 0, 0], ["F", "8e", 0.25, 0.0928, 0.25], ["F", "8f", 0, 0.1535, 0.7279]], "relaxed_in": "r²SCAN+rVV10", "starting_structure": "a calculated one from the Alexandria database"}, "ground_state": {"method": "r²SCAN+rVV10", "program": "dft", "energy_above_hull_meV_per_atom": 73, "band_gap_eV": 0.51, "band_gap_with_spin_orbit_eV": 0.56, "magnetic_order": "none"}, "notes_on_the_results": {"notes": ["The remaining notes are on the crystal's structure and ground state.", "The crystal's relaxation began in space group P2_1/c with 10 atoms in the primitive cell, and ended within 0.03 Å of the higher symmetry of space group Cmce.", "The crystal lies 73 meV per atom above another structure of this formula, a measured one (COD 4030430) in space group Fdd2."]}, "run_times": {"this_property": ["HSE06 single point with band energies, 2 runs (10 atoms): 8 s (36 k-points, bands at 1 k-point) and 19 s (126 k-points, bands at 6 k-points) on 16 vCPUs (AMD EPYC).", "HSE06+SOC single point with band energies (10 atoms, 36 k-points, bands at 1 k-point): 38 s on 16 vCPUs (AMD EPYC).", "Together these used 17 vCPU-minutes."]}}